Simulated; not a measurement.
{"formula": "ZnTiTeO6", "space_group": "P-31c", "property": "electronic permittivity and Born charges", "method": {"name": "HSE06 perturbation theory, with the ions held, on the structure from r²SCAN", "program": "dft", "known_error": "In our tests of HSE06 on 19 crystals without moments, the electronic permittivity was typically 2% from the measured one, and at worst 35% too low."}, "notes": ["The indices and the reflectance, at normal incidence, hold well below the gap and above the vibrations, and the polarisability is by Clausius and Mossotti's relation. A single permittivity is a mean over directions, and the single index and the reflectance follow from the mean electronic permittivity. The principal indices are listed lowest first, and the birefringence is their spread.", "Tensors have x along a and y in the plane of a and b, and a Born tensor is that of the atom at its site's listed position, with a row for each direction of the field.", "The structure's stability wasn't tested in HSE06.", "The values leave out spin–orbit coupling.", "The remaining notes are on the crystal's structure and ground state.", "The gap in r²SCAN is typically 20 to 30% too narrow, by our tests."], "structure": {"cell": {"a": 5.08, "c": 8.959}, "sites": [["Zn", "2b", 0, 0, 0], ["Ti", "2c", "1/3", "2/3", 0.25], ["Te", "2d", "2/3", "1/3", 0.25], ["O", "12i", 0.0056, 0.3578, 0.6334]], "relaxed_in": "r²SCAN", "starting_structure": "a calculated one from the Alexandria database"}, "values": {"electronic_permittivity": 4.33, "refractive_index": 2.08, "principal_refractive_indices": [1.883, 2.173, 2.173], "birefringence": 0.29, "reflectance_below_the_gap": 0.123, "electronic_polarisability_Å3_per_formula_unit": 12.6, "electronic_permittivity_tensor": [[4.72, 0, 0], [0, 4.72, 0], [0, 0, 3.54]], "born_charges_e": [{"site": "Zn", "mean": 2.82, "tensor": [[2.68, 0.08, 0], [-0.08, 2.68, 0], [0, 0, 3.12]]}, {"site": "Ti", "mean": 5.23, "tensor": [[6.15, 0, 0], [0, 6.15, 0], [0, 0, 3.4]]}, {"site": "Te", "mean": 5.07, "tensor": [[5.95, 0, 0], [0, 5.95, 0], [0, 0, 3.33]]}, {"site": "O", "mean": -2.19, "tensor": [[-3.0, -0.45, 0.54], [-0.36, -1.92, -0.33], [0.47, -0.45, -1.64]]}]}, "ground_state": {"method": "r²SCAN", "program": "dft", "energy_above_hull_meV_per_atom": 44, "magnetic_order": "none"}, "run_times": {"this_property": ["HSE06 single point (18 atoms, 18 k-points): 7 s on 16 vCPUs (Intel Xeon).", "HSE06 DFPT permittivity and Born charges with their ground state (18 atoms, 18 k-points, further k-points of its own for the field's response): 39 s on 16 vCPUs (AMD EPYC).", "Together these used 12 vCPU-minutes."]}}